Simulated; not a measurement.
{"formula": "AlF3", "space_group": "R-3c", "property": "spin–orbit splittings at the band edges", "method": {"name": "r²SCAN with spin–orbit coupling", "program": "dft", "known_error": "In our tests on 11 semiconductors with no atom heavier than tellurium, r²SCAN's split-off energies were typically 5% under the measured ones (in Carrier and Wei, arXiv:cond-mat/0403409), while its gaps are usually too narrow, and its spin splittings have had only one test against measurement (Sakano et al., arXiv:1205.3005)."}, "notes": ["The bands, and so the gap, were made self-consistent with spin–orbit coupling, with no atom moved.", "The crystal has an inversion, which with time reversal keeps every level twofold, so no band's spins are split.", "The remaining notes are on the crystal's structure and ground state.", "The gap of a halide in r²SCAN is typically 25 to 35% too narrow, by our tests."], "values": {"r²SCAN_gap_without_the_coupling_eV": 9.08, "r²SCAN_gap_with_the_coupling_eV": 9.07, "valence_top_at": "Γ", "conduction_bottom_at": "Γ", "valence_spin_splitting_meV": 0, "valence_spin_splitting_coefficient_α_eV_Å": 0, "conduction_spin_splitting_meV": 0, "conduction_spin_splitting_coefficient_α_eV_Å": 0}, "measured": ["Measured: band gap 11.0 eV (approximate value)."], "structure": {"cell": {"a": 4.883, "c": 12.483}, "sites": [["Al", "6b", 0, 0, 0], ["F", "18e", 0.4135, 0, 0.25]], "relaxed_in": "r²SCAN", "starting_structure": "a calculated one from the Materials Project"}, "ground_state": {"method": "r²SCAN", "program": "dft", "energy_above_hull_meV_per_atom": 0, "magnetic_order": "none"}, "notes_on_the_results": {"notes": ["Without the coupling, neither edge is a threefold level that lies clear of the other bands, so no split-off energy is given.", "The remaining notes are on the crystal's structure and ground state.", "The crystal's relaxation began in space group C2/c with 8 atoms in the primitive cell, and ended within 0.03 Å of the higher symmetry of space group R-3c."]}, "run_times": {"this_property": ["r²SCAN+SOC single point with band energies (8 atoms, 5×5×5 k-mesh, with a search for the band edges over many further k-points): 7 s on 16 vCPUs (AMD EPYC)."]}}